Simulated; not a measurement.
{"formula": "YAu2Sb", "space_group": "R3m", "property": "Bader charges", "method": {"name": "r²SCAN, with Bader's analysis of the density", "program": "our DFT code", "known_error": "In our tests on over 100 crystals, our DFT code's and VASP's mean charges of an element differed by 0.01 e in the median, and by about 0.3 e at most, in perchlorates, where our DFT code's match a calculation with all the electrons."}, "notes": ["Sites are numbered by element in the order of the structure's list, and are given only where an element's atoms differ by 0.05 e or more.", "A Bader charge is not an oxidation state: in a salt it's usually smaller, and in an alloy it also counts how the atoms share the space.", "Our own script averages the atoms' charges, and gives any maximum of the density on a bond between two like atoms of a non-metal or metalloid to those atoms.", "Electrons between the atoms, as in an electride, count as an atom's unless the density has a maximum there.", "The values leave out spin–orbit coupling."], "structure": {"cell": {"a": 4.647, "c": 15.519}, "sites": [["Y", "3a", 0, 0, 0], ["Au", "3a", 0, 0, 0.2287], ["Au", "3a", 0, 0, 0.4093], ["Sb", "3a", 0, 0, 0.8023]], "relaxed_in": "r²SCAN", "starting_structure": "a calculated one from the Alexandria database"}, "values": {"mean_charges_e": {"Y": 1.83, "Au": -0.8, "Sb": -0.23}, "charges_of_unlike_sites_e": {"Au1": -0.7, "Au2": -0.91}, "mean_basin_volumes_Å3": {"Y": 15.8, "Au": 27.1, "Sb": 26.8}}, "ground_state": {"method": "r²SCAN", "program": "our DFT code", "energy_above_hull_meV_per_atom": 98, "magnetic_order": "none"}, "run_times": {"this_property": ["Our DFT code, r²SCAN single point with Bader charges (4 atoms, 2,560 k-points): 36 s on 4 vCPUs (Intel Xeon)."]}}